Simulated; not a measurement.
{"material": "amorphous Hf₅₇Al₄₃ oxide", "nominal_atomic_percent": {"Al": 15.44, "Hf": 20.47, "O": 64.09}, "how_its_cells_were_made": "The learned potential PET-MAD-S 1.6 cooled 6 melts of about 103 atoms (starting temperature 3800 to 4400 K) at 84 to 97 K/ps, with its pressure corrected to DFT's, to 45% of their starting temperature, and then to 300 K in a few ps. VASP, in r²SCAN+rVV10 without spin, then relaxed each glass's atoms and volume at 0 K. Springs kept the hot anions from pairing. So fast a quench leaves more disorder than a real glass has, and the composition may really crystallise or unmix.", "cell": "Number 5 of 6. One cell's values scatter about the glass's.", "atoms_in_the_cell": {"Al": 16, "Hf": 21, "O": 66}, "structure": {"method": "A learned potential's quench, last relaxed in r²SCAN+rVV10 by our DFT code.", "cubic_cell_side_angstrom": 10.536, "positions_angstrom": {"Al": [[7.87, 9.1, 7.42], [4.33, 2.19, 8.56], [8.52, 1.17, 2.75], [3.16, 2.09, 0.81], [0.13, 2.84, 0.69], [4.52, 5.16, 8.17], [1.31, 2.04, 8.54], [0.18, 9.88, 7.02], [9.15, 0.69, 9.72], [1.78, 8.46, 4.11], [7.7, 3.16, 10.18], [3.57, 7.25, 9.39], [10.01, 2.36, 4.64], [6.1, 1.06, 0.79], [3.72, 6.06, 4.47], [7.89, 8.9, 0.67]], "Hf": [[9.4, 4.11, 7.18], [2.41, 3.52, 3.53], [5.06, 4.79, 0.53], [4.94, 3.07, 5.71], [7.4, 6.5, 9.07], [2.5, 0.73, 5.59], [9.99, 5.58, 4.14], [7.48, 1.49, 7.07], [7.14, 3.92, 2.75], [0.99, 5.62, 8.65], [1.8, 6.18, 1.39], [5.52, 9.58, 9.18], [0.64, 8.86, 10.44], [3.6, 9.38, 1.67], [4.99, 8.42, 6.01], [9.34, 5.67, 0.84], [6.68, 7.41, 2.94], [9.29, 8.85, 4.23], [6.99, 5.79, 5.78], [0.88, 0.44, 2.63], [5.48, 0.23, 3.99]], "O": [[2.7, 10.16, 3.49], [3.44, 4.39, 5.07], [0.85, 4.63, 0.01], [8.1, 7.12, 4.48], [9.87, 1.31, 1.64], [8.65, 4.7, 5.36], [7.46, 8.58, 9.13], [6.28, 2.99, 1.05], [0.75, 3.64, 8.04], [0.08, 1.71, 9.79], [8.81, 0.17, 8.05], [7.7, 1.38, 10.43], [9.45, 6.11, 9.37], [4.31, 8.4, 7.92], [8.1, 8.9, 2.51], [5.2, 8.83, 2.72], [9.06, 3.61, 0.73], [9.35, 9.71, 0.11], [4.31, 0.85, 1.48], [7.71, 5.22, 7.58], [2.41, 7.9, 2.34], [9.24, 9.08, 6.28], [6.8, 0.97, 2.54], [0.3, 7.32, 4.43], [4.22, 10.2, 5.6], [8.7, 2.81, 3.44], [5.83, 2.51, 7.5], [1.26, 9.58, 5.57], [0.53, 3.91, 4.62], [3.73, 3.59, 1.59], [8.37, 5.5, 2.7], [5.32, 6.36, 9.24], [1.76, 7.25, 9.88], [10.53, 5.8, 6.98], [6.51, 9.28, 4.79], [6.25, 4.12, 4.47], [2.72, 5.51, 3.11], [9.18, 2.29, 6.18], [6.39, 1.53, 5.23], [3.17, 7.63, 5.06], [1.77, 10.23, 0.88], [5.26, 4.99, 6.65], [0.53, 9.16, 8.55], [3.81, 2.0, 4.26], [4.54, 3.82, 9.28], [2.76, 1.98, 9.59], [6.84, 7.56, 6.92], [0.0, 7.27, 1.08], [1.61, 2.35, 1.71], [7.67, 7.15, 0.72], [7.12, 4.86, 10.26], [5.88, 5.61, 2.19], [3.43, 2.09, 6.96], [3.58, 6.11, 0.42], [6.42, 10.18, 7.36], [9.42, 0.47, 4.1], [1.17, 1.69, 4.28], [8.31, 2.88, 8.5], [5.44, 6.73, 4.61], [1.1, 0.91, 7.19], [0.29, 5.07, 2.35], [6.37, 9.79, 0.5], [4.0, 8.73, 10.35], [5.18, 0.97, 9.55], [2.97, 5.93, 8.17], [0.31, 9.18, 2.99]]}}, "density": {"method": "The volume that VASP's r²SCAN+rVV10 gave after the learned potential's quench.", "known_error": "It was 4% from the measured density (root mean square) in 45 oxide glasses and dense films.", "g_per_cm3": 7.43}, "thermal_conductivity": {"method": "Calculated by the harmonic theory of Allen and Feldman, in r²SCAN+rVV10 without spin, by our plane-wave PAW DFT code. That relaxed the cell's atoms again at its volume, to 0.003 eV/Å, and found its force constants by perturbation theory, at 500 eV and Γ. They were interpolated to 4×4×4 wavevectors, with the long-ranged forces of the Born charges. A mode's diffusivity sums its couplings to the others by the heat flux, and we gave that sum's delta function a Gaussian's standard deviation of 1.3 meV, which is four spacings of the lower half of the modes. The modes have Bose–Einstein statistics, and the structure is frozen at every temperature. Anharmonicity, the long free paths of sound waves, any electrons' heat and a film's interfaces are left out.", "known_error": "It usually reads low, and it failed its check on films. For about 55 bulk oxide glasses at room temperature, it gave a median 0.8 of the measured value, and 0.65 to 1.1 for eight in ten. About a quarter of those were measured as diffusivities, which we multiplied by our own heat capacities. For 19 oxide and nitride films the median was 0.8 too, but that range was 0.5 to 1.6, and it predicted the changes between one laboratory's films no better than assuming none. In–Zn and In–Ga–Zn oxides read 0.45 to 0.75, and no oxide of Hf or Zr could be checked. Other temperatures are nearly unchecked, and the cold values can be much lower still, as Si₃N₄'s was at 100 K.", "at_300_k_w_per_m_k": 0.924, "along_x_y_and_z_at_300_k_w_per_m_k": [0.956, 0.928, 0.887], "by_temperature_w_per_m_k": {"100 K": 0.395, "150 K": 0.578, "200 K": 0.727, "250 K": 0.84, "300 K": 0.924, "400 K": 1.03, "500 K": 1.09, "600 K": 1.13}}, "dielectric_response": {"method": "Perturbation theory in r²SCAN+rVV10 by our DFT code, on a shifted 2×2×2 mesh, with the ions' part from the harmonic modes at Γ. One soft mode can dominate that part in a cell.", "known_error": "These weren't themselves checked against measurements. In 356 oxide cells both constants were a median 2% above those of a method in VASP, whose static constant erred by about 25% against measured oxides. That one was 1.6 to 1.8 times too high for five of nine films with much La or Zr, and only 0.4 to 0.6 of the four highest measured constants, those of Nb₂O₅, SrTa₂O₆, LaLuO₃ and a bismuth borate.", "electronic_dielectric_constant": 3.86, "static_dielectric_constant": 17.0, "mean_born_charges_e": {"Al": 3.04, "Hf": 4.79, "O": -2.26}}, "run_times": ["r²SCAN+rVV10 relaxation, perturbation theory with a field and Allen–Feldman sums in our DFT code (103 atoms): 681 s on 16 vCPUs (AMD EPYC)."]}